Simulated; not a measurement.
{"formula": "Sc2AuAlC", "space_group": "P4/mmm", "property": "electric field gradients and quadrupole couplings", "method": {"name": "r²SCAN", "program": "dft", "known_error": "These runs use's own PAW data, which differ from the ground state's."}, "notes": ["The gradients are for atoms at rest. Vzz is the tensor's principal value of largest size. A coupling is the size of eQVzz/h, for the isotope's tabulated quadrupole moment Q (Stone, IAEA, INDC(NDS)-0833, 2021).", "Spin–orbit coupling is left out, which can move the gradients at and beside Au. In our tests it moved some heavy elements' by next to nothing, and Bi's in Bi₂Se₃ by over half."], "caution": "Some of these results are doubtful; see the notes after them.", "structure": {"cell": {"a": 4.549, "c": 3.891}, "sites": [["Sc", "2e", 0, 0.5, 0.5], ["Au", "1a", 0, 0, 0], ["Al", "1c", 0.5, 0.5, 0], ["C", "1d", 0.5, 0.5, 0.5]], "relaxed_in": "r²SCAN", "starting_structure": "a calculated one from the Alexandria database"}, "values": {"sites": {"Sc": {"Vzz_1e21_V_per_m2": -8.89, "asymmetry": 0.06, "isotope": "45Sc", "quadrupole_coupling_size_MHz": 47.3, "highest_NQR_line_MHz": 10.1}, "Au": {"Vzz_1e21_V_per_m2": 9.36, "asymmetry": 0.0, "Vzz_axis": "along c", "isotope": "197Au", "quadrupole_coupling_size_MHz": 124, "highest_NQR_line_MHz": 61.9}, "Al": {"Vzz_1e21_V_per_m2": -5.82, "asymmetry": 0.0, "isotope": "27Al", "quadrupole_coupling_size_MHz": 20.6, "highest_NQR_line_MHz": 6.19}, "C": {"Vzz_1e21_V_per_m2": 1.92, "asymmetry": 0.0}}}, "ground_state": {"method": "r²SCAN", "program": "dft", "energy_above_hull_meV_per_atom": 65, "magnetic_order": "none"}, "notes_on_the_results": {"notes": ["By Löwdin's projections in the DFT code, Au's d orbitals hold 9.57 electrons, and dxy + dx²−y² − (dxz + dyz)/2 − dz² is +0.01, with z along the axis of Vzz. These counts move charge from anions to cations, so they compare only between sites with like neighbours, and to about 0.03 electron. A positive imbalance makes Vzz more positive, but uneven p orbitals, which aren't counted, often outweigh it.", "The gradient at Au is less sure than the known error says. Those of linear gold(I) were 11 to 38% too small, and those of square-planar gold(III) up to 1.9 mm/s off, most of all where the measured one is near zero.", "At Sc, Al and C, a coarser mesh of k-points may change the gradient by up to a quarter, or by 0.04 × 10²¹ V/m² where it is small."]}, "run_times": {"this_property": ["r²SCAN single point with electric field gradients (5 atoms, 4,732 k-points): 29 s on 4 vCPUs (Intel Xeon).", "r²SCAN single point with electric field gradients on a coarser k-mesh as a check (5 atoms, 2,156 k-points): 18 s on 4 vCPUs (Intel Xeon).", "r²SCAN single point (5 atoms, 1,134 k-points): 9 s on 4 vCPUs (AMD EPYC).", "Together these used 3.7 vCPU-minutes."]}}